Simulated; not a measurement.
{"formula": "La2SbO5F", "space_group": "P2_1/c", "property": "band gap under pressure", "method": {"name": "r²SCAN, from cells of slightly less and more volume with the shape and atoms relaxed, at 0 K", "program": "dft", "known_error": "In our tests of r²SCAN on nine mostly stiff crystals without moments, the gap's dE/d ln V was on average 1.0 eV from the measured one and its dE/dP 7 meV per GPa, though a soft crystal's error per GPa can be many times that."}, "notes": ["The slopes leave out spin–orbit coupling, which can change them.", "The remaining notes are on the crystal's structure and ground state.", "The gap in r²SCAN is typically 20 to 30% too narrow, by our tests."], "values": {"gap_slope_with_pressure_meV_per_GPa": 49.6, "gap_slope_with_log_volume_eV": -7.17, "least_direct_gap_slope_with_log_volume_eV": -6.22, "hydrostatic_bulk_modulus_GPa": 145}, "structure": {"cell": {"a": 7.101, "b": 6.702, "c": 12.071, "beta": 122.01}, "sites": [["La", "4e", 0.0298, 0.2167, 0.411], ["La", "4e", 0.4098, 0.088, 0.286], ["Sb", "4e", 0.2902, 0.6454, 0.4289], ["O", "4e", 0.0103, 0.0696, 0.2103], ["O", "4e", 0.2322, 0.5528, 0.5642], ["O", "4e", 0.272, 0.5819, 0.9769], ["O", "4e", 0.3496, 0.7316, 0.2935], ["O", "4e", 0.378, 0.1487, 0.9278], ["F", "4e", 0.2219, 0.1164, 0.6441]], "relaxed_in": "r²SCAN", "starting_structure": "a guess, made by putting other elements into another crystal's structure, and relaxing or resizing it with learned potentials"}, "ground_state": {"method": "r²SCAN", "program": "dft", "energy_above_hull_meV_per_atom": 0, "band_gap_eV": 4.56, "band_gap_with_spin_orbit_eV": 4.57, "magnetic_order": "none"}, "notes_on_the_results": {"notes": ["With 2% less and more volume (steps of 0.02 in ln V), and the shape and atoms relaxed, the pressure changes by +3.05 and −2.74 GPa, which is a bulk modulus of 145 GPa. Each 1% of volume changes a by 0.40%, b by 0.35% and c by 0.35%, and the angles too.", "The r²SCAN gap changes by +144 meV when squeezed and by −143 meV when stretched, so dE/d ln V is −7.17 eV and dE/dP is 49.6 meV per GPa.", "The least direct gap changes by +126 meV when squeezed and by −123 meV when stretched, so its dE/d ln V is −6.22 eV and its dE/dP is 43.0 meV per GPa."]}, "run_times": {"this_property": ["r²SCAN relaxation in a fixed cell, 7 runs (36 atoms, 90 k-points): from 28 s (3 steps) to 2.2 min (5 steps) on 16 vCPUs, summing to 8.8 min.", "r²SCAN single point with band energies, 3 runs (36 atoms, 24 k-points, bands at 39 k-points): 15 to 39 s each on 16 vCPUs, summing to 70 s.", "Together these used 2.7 vCPU-hours."]}}